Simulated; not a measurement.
{"formula": "LiY4ZnAl2", "space_group": "R-3m", "property": "Bader charges", "method": {"name": "r²SCAN, with Bader's analysis of the density", "program": "our DFT code", "known_error": "In our tests on over 100 crystals, our DFT code's and VASP's mean charges of an element differed by 0.01 e in the median, and by about 0.3 e at most, in perchlorates, where our DFT code's match a calculation with all the electrons."}, "notes": ["Sites are numbered by element in the order of the structure's list, and are given only where an element's atoms differ by 0.05 e or more.", "A Bader charge is not an oxidation state: in a salt it's usually smaller, and in an alloy it also counts how the atoms share the space.", "Our own script averages the atoms' charges, and gives any maximum of the density on a bond between two like atoms of a non-metal or metalloid to those atoms.", "Electrons between the atoms, as in an electride, count as an atom's unless the density has a maximum there."], "structure": {"cell": {"a": 5.123, "c": 25.139}, "sites": [["Li", "3a", 0, 0, 0], ["Y", "6c", 0, 0, 0.1279], ["Y", "6c", 0, 0, 0.3781], ["Zn", "3b", 0, 0, 0.5], ["Al", "6c", 0, 0, 0.2538]], "relaxed_in": "r²SCAN", "starting_structure": "a calculated one from the Alexandria database"}, "values": {"mean_charges_e": {"Li": 0.83, "Y": 1.32, "Zn": -1.3, "Al": -2.41}, "charges_of_unlike_sites_e": {"Y1": 1.37, "Y2": 1.27}, "mean_basin_volumes_Å3": {"Li": 3.9, "Y": 19.6, "Zn": 26.9, "Al": 40.7}}, "ground_state": {"method": "r²SCAN", "program": "our DFT code", "energy_above_hull_meV_per_atom": 0, "magnetic_order": "none"}, "run_times": {"this_property": ["Our DFT code, r²SCAN single point with Bader charges (8 atoms, 500 k-points): 28 s on 4 vCPUs (Intel Xeon)."]}}